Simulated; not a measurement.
{"formula": "YAu2Si2", "space_group": "P4/nmm", "property": "optical response and colour of a metal", "method": {"name": "r²SCAN", "program": "dft", "known_error": "In our tests on 21 metals, its reflectance near 633 nm missed the measured one by 4 percentage points in the median, but by 19 to 28 in copper, TiN and AuAl₂, and in an earlier test by 38 in VN."}, "notes": ["The spectrum is that of independent particles, without local fields or spin–orbit coupling. The free electrons' damping isn't calculated, but taken as 0.1 eV. The transitions between bands are smeared by 0.1 eV, and their lifetimes, which would smooth peaks and dips, are left out.", "A reflectance is a flat surface's at normal incidence, and the colour is that of its mirror reflection in daylight. They and ε are means over polarisations. The film is free-standing and has that mean ε, and the sunlight is AM1.5G. The sphere is far smaller than the wavelength, and a value for a range is a mean over photon energy.", "r²SCAN puts the filled d bands of Au too high, so any transitions from them begin too low, in a true metal by some tenths of an eV.", "The lowest plasmon is taken as the first energy at which ε₁ rises through zero with an ε₂ under 2, or under 5 if that zero is sharp. The strongest peak of energy loss can lie far higher. Over 8 eV ε₁ often grazes zero, so the plasmon can be many eV wide, and another zero could have counted. Its energy hasn't been tested against measurement."], "values": {"unscreened_plasma_energy_of_free_electrons_eV": 3.8, "least_unscreened_plasma_energy_over_polarisations_eV": 2.49, "polarisation_of_plasmon_and_onset": "across c", "lowest_plasmon_eV": 15.04, "interband_onset_eV": null, "reflectance_percent": {"450 nm": 53, "550 nm": 57, "633 nm": 54, "650 nm": 53}, "permittivity_at_633_nm": {"ε1": 9.2, "ε2": 26}, "interband_ε2": {"0.5 eV": 35, "0.75 eV": 22, "1 eV": 22, "1.25 eV": 23, "1.5 eV": 21, "2 eV": 27, "3 eV": 15, "5 eV": 8.3}, "colour_CIELAB": {"L*": 80, "a*": -2, "b*": 3, "C*": 3}, "sunlight_absorbed_by_an_opaque_piece_percent": 45, "daylight_through_a_10_nm_film_percent": 18, "width_of_hyperbolic_range_eV": 0.0, "absorption_of_a_small_sphere_in_water_um2_per_um3": {"400 to 700 nm": 13, "700 to 1350 nm": 5.4}, "mean_interband_ε2_from_800_to_2500_nm": 23}, "structure": {"origin_choice": 2, "cell": {"a": 4.186, "c": 10.6}, "sites": [["Y", "2c", 0.25, 0.25, 0.24], ["Au", "2a", 0.75, 0.25, 0], ["Au", "2c", 0.25, 0.25, 0.636], ["Si", "2b", 0.75, 0.25, 0.5], ["Si", "2c", 0.25, 0.25, 0.8632]], "relaxed_in": "r²SCAN", "starting_structure": "a calculated one from the Alexandria database"}, "ground_state": {"method": "r²SCAN", "program": "dft", "energy_above_hull_meV_per_atom": 59, "magnetic_order": "none"}, "notes_on_the_results": {"notes": ["The free electrons' plasma energy is 3.80 eV (4.3 across c and 2.5 along c). The plasmon is given for light polarised across c, where the crystal conducts best. That polarisation's ε₁ first rises through zero at 1.00 eV, but with an ε₂ of 22 that is too damped to count as a plasmon. The lowest zero that is sharp, or has little loss, is the plasmon at 15.04 eV.", "Up to 8 eV, the mean ε₂ of the transitions between bands has a local peak of 28 at 2.1 eV. For light polarised across c, the ε₂ of the transitions between bands is already over 1 at 0.3 eV, the lowest energy that is looked at, so no onset is given. A clear window, in which it stays under 1 just above the plasmon, is looked for only where the plasmon lies under 5 eV.", "The absorption of a small sphere of it in water has no strong, clear peak between 0.5 and 5 eV, but rises to 63 μm² per μm³ by 5 eV. The sphere's plasmon needs ε₁ near −3.5 and a small ε₂.", "From 2.14 eV to 3.82 eV, ε₁ is negative for one polarisation and positive for another, and that is the widest of several such stretches. But to count as hyperbolic it has to be larger in size than ε₂ in both, and no such range is 0.05 eV wide. Within that stretch it comes nearest at 2.28 eV, where ε is −3.4 + 23i across c and 4.1 + 21i along c.", "The remaining notes are on the crystal's structure and ground state.", "Another structure of this formula, one from the Materials Project in space group I4/mmm, lies 52 meV per atom below the crystal."]}, "run_times": {"this_property": ["r²SCAN single point with independent-particle optics (10 atoms, 324 k-points, 162-point k-mesh for the optics, 123 bands, k·p interpolation between the k-points): 91 s on 4 vCPUs (Intel Xeon)."]}}